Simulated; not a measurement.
{"what": "The passage of one Cs atom through monolayer GaS with one S vacancy in the upper face.", "series": ["Metals through monolayer GaS with one S vacancy in the upper face (the metal changes)", "Cs through openings in monolayer GaS (the opening changes)", "Cs through sheets with one chalcogen vacancy in the upper face (the sheet changes)"], "method": "Plane-wave PAW DFT in our DFT code, with a smooth cutoff about 360 eV, Gaussian smearing of 0.01 eV, a dipole correction and a search for lower electronic states at each minimum and top. Structures, and every value that names no other method, are from r²SCAN+rVV10 on Γ alone, at its own lattice constant. The values of HSE06+rVV10, rev-vdW-DF2, RPBE are single points at those structures, and not their own minima or saddles. HSE06's rVV10 has our DFT code's own fitted damping. RPBE has no dispersion. VASP 6.6.1 repeated r²SCAN+rVV10's single points with its own PAW datasets, at 600 eV. Each value under energies includes the change that r²SCAN+rVV10 gave on a Γ-centred 3×3 k-mesh. The periodic cell is neutral, with one guest, and the sheet free-standing, with no substrate, metal film or field. Energies are static, with no zero-point or thermal terms, and with collinear spin and no spin–orbit coupling.", "search": "The learned potential PET-MAD-S 1.6 proposed the structures: it dropped the atom on up to ten spots of each face (or of one, where they're alike) and put it at 16 random places in the sheet, all within 2.7 Å of the defect's middle, and relaxed 15 ways through, of which 2 had their minima relaxed in DFT. The minima and tops given here were then relaxed in r²SCAN+rVV10, with every atom free and the cell fixed, the tops by a climbing elastic band. The atom was also dropped into the widest channel in r²SCAN+rVV10 itself. The path is the lowest over all those hops, which may be joined through copies by symmetry. Hops that looked far lower than the highest weren't climbed. No path was tried on which the atom stays behind in place of one of the sheet's, so a lower route may exist. The landings and the path were chosen on the coarser k-mesh. In choosing the deepest minimum, two more within 0.15 eV of the lowest were also compared on the finer one.", "lab_check": "The barriers are unchecked, as we found no measured one for a metal's passage through a known opening. Against related measurements, mostly on supported sheets or bulk crystals, r²SCAN+rVV10 missed two of our marks. Taking a top under the free atom's energy plus 0.3 eV as passable, it gave 4 of 5 reported outcomes (3 of them inferred with DFT's help), but not the only one that was blocked, Au at bilayer silica. For K on graphene it gave a binding 46% (0.46 eV) stronger, and a height just over 7% lower, than those on graphite, against marks of 25% and 7%. It met our marks on 6 bond lengths in graphene's holes (1.2% off on average; 4 are EXAFS fits of N-doped carbon powders) and on adatoms' sites and magnetism (5 of 6 right, but not Co's site).", "known_errors": "The search can miss a lower path or minimum. A second one, with other random starts and twice the effort, moved 5 of 58 random cases' barriers by over 0.1 eV: one down by 0.4 eV (53%), and four up by 8 to 14%. Another learned potential led DFT to a barrier over 0.1 eV lower in 2 of 27 (by 4 to 5%), and to such a deeper minimum in 1 of 28 (by 7% of its binding). Cells about twice as large moved 10 barriers by 0.05 eV on average (1.5% of their mean, but 45% of the smallest), and their binding energies by up to 7%, though the cases that depend most on the k-mesh weren't among them. In 4 cases VASP, on the same structures, differed by up to 0.02 eV in the barrier (at most 8%) and up to 0.13 eV in the binding energy (29% of that one).", "definitions": "A minimum counts if the guest has pulled none of the sheet's atoms from its place and lies within 3.5 Å of the defect's axis, or else only where no other was found. A landing is the lowest such one that an atom dropped from that side relaxed into, which can lie within the sheet, or at which the proposed paths stopped at over 2.8 Å from the middle on that side, if the way from there has the same top. A barrier is the path's top over that landing, so it leaves out the energy to get away again afterwards. The binding energy is the free atom's and the empty sheet's, less that of the deepest minimum that counts, which needn't lie on the path. A height is over the sheet's middle plane, as that lies about the atom. The solid metal is bcc Cs. An atom is out of its place if it has lost over half of its bonds or, except at a landing, if the guest has taken its site. Such exchanges weren't searched for, and can lie much deeper.", "empty_sheet": {"cell": "Ga32S31", "unstrained_lattice_constant_A": 3.577, "faces_are_alike": false, "widest_straight_channel_radius_to_the_nuclei_A": 1.96, "cell_moment_muB": {"r²SCAN+rVV10": 0.0, "HSE06+rVV10": 0.0, "rev-vdW-DF2": 0.0, "RPBE": 0.0, "r²SCAN+rVV10 in VASP": 0.0}, "highest_filled_and_lowest_empty_level_from_the_upper_vacuum_eV": {"r²SCAN+rVV10": [-6.12, -4.05], "HSE06+rVV10": [-6.36, -3.89]}, "about": "This is the lowest form that was found from starts near the plain cut. One whose atoms have hopped to other sites could be lower.", "largest_move_as_the_opening_relaxed_A": 0.27}, "free_atom_moment_muB": {"r²SCAN+rVV10": 1.0, "HSE06+rVV10": 1.0, "rev-vdW-DF2": 1.0, "RPBE": 1.0, "r²SCAN+rVV10 in VASP": 1.0}, "energies": {"barrier_from_above_eV": {"r²SCAN+rVV10": 5.32, "HSE06+rVV10": 5.18, "rev-vdW-DF2": 4.71, "RPBE": 5.17, "r²SCAN+rVV10 in VASP": 5.33}, "barrier_from_below_eV": {"r²SCAN+rVV10": 5.29, "HSE06+rVV10": 5.16, "rev-vdW-DF2": 4.73, "RPBE": 5.19, "r²SCAN+rVV10 in VASP": 5.3}, "binding_energy_eV": {"r²SCAN+rVV10": 2.58, "HSE06+rVV10": 2.47, "rev-vdW-DF2": 2.28, "RPBE": 1.88, "r²SCAN+rVV10 in VASP": 2.59}, "top_over_the_free_atom_eV": {"r²SCAN+rVV10": 2.74, "HSE06+rVV10": 2.71, "rev-vdW-DF2": 2.43, "RPBE": 3.29, "r²SCAN+rVV10 in VASP": 2.75}, "deepest_minimum_over_the_solid_metal_eV": {"r²SCAN+rVV10": -1.8}, "top_over_the_solid_metal_eV": {"r²SCAN+rVV10": 3.52}, "deepest_minimum_over_an_adatom_on_the_perfect_sheet_eV": {"r²SCAN+rVV10": -1.1, "HSE06+rVV10": -1.02, "rev-vdW-DF2": -0.93, "RPBE": -0.94}, "top_over_an_adatom_on_the_perfect_sheet_eV": {"r²SCAN+rVV10": 4.22, "HSE06+rVV10": 4.16, "rev-vdW-DF2": 3.78, "RPBE": 4.23}}, "agreement": {"barrier_from_above": "The 4 functionals span 0.61 eV (11% of r²SCAN+rVV10's value), and agree on the sign.", "binding_energy": "The 4 functionals span 0.70 eV (27% of r²SCAN+rVV10's value), and agree on the sign.", "top_over_the_free_atom": "The 4 functionals span 0.86 eV (31% of r²SCAN+rVV10's value), and agree on the sign."}, "rates": {"about": "log₁₀ of the passages a second of an atom at the upper landing, by Arrhenius's law with an assumed, and not calculated, attempt frequency of 10¹³ per second. It leaves out getting away on the far side, and the atom's leaving by easier ways.", "at_100_C": {"r²SCAN+rVV10": -58.9, "HSE06+rVV10": -57.0, "rev-vdW-DF2": -50.6, "RPBE": -56.8, "spread_in_decades": 8.2}, "at_400_C": {"r²SCAN+rVV10": -26.8, "HSE06+rVV10": -25.8, "rev-vdW-DF2": -22.3, "RPBE": -25.7, "spread_in_decades": 4.6}}, "landing_from_above": {"height_A": 4.59, "nearest_neighbours_A": {"S": [3.64, 3.66], "Ga": [3.79, 3.8, 3.9]}, "guest_hirshfeld_moment_muB": 0.02, "guest_bader_charge_e": 0.88, "largest_move_of_a_sheet_atom_A": 0.38, "cell_moment_muB": {"r²SCAN+rVV10": 1.0, "HSE06+rVV10": 1.0, "rev-vdW-DF2": 1.0, "RPBE": 1.0, "r²SCAN+rVV10 in VASP": 1.0}, "highest_filled_and_lowest_empty_level_from_the_upper_vacuum_eV": {"r²SCAN+rVV10": [-3.7, -3.08], "HSE06+rVV10": [-3.87, -2.99]}}, "landing_from_below": {"height_A": -5.08, "nearest_neighbours_A": {"S": [3.44, 3.44, 3.45]}, "guest_hirshfeld_moment_muB": 0.0, "guest_bader_charge_e": 0.9, "largest_move_of_a_sheet_atom_A": 0.45, "cell_moment_muB": {"r²SCAN+rVV10": 1.0, "HSE06+rVV10": 1.0, "rev-vdW-DF2": 1.0, "RPBE": 1.0, "r²SCAN+rVV10 in VASP": 1.0}, "highest_filled_and_lowest_empty_level_from_the_upper_vacuum_eV": {"r²SCAN+rVV10": [-5.03, -4.42], "HSE06+rVV10": [-5.19, -4.31]}}, "top_of_the_path": {"height_A": -0.01, "nearest_neighbours_A": {"Ga": [2.83, 3.23, 3.23, 3.44, 3.44, 3.78, 3.78], "S": [3.19, 3.32, 3.32, 3.64, 3.64]}, "guest_hirshfeld_moment_muB": 0.05, "guest_bader_charge_e": 0.68, "sheet_bonds_opened": ["Ga–Ga from 2.47 to 5.43 Å"], "sheet_bonds_made": ["Ga–Ga from 3.77 to 2.55 Å", "Ga–Ga from 3.77 to 2.55 Å"], "largest_move_of_a_sheet_atom_A": 2.58, "cell_moment_muB": {"r²SCAN+rVV10": 1.0, "HSE06+rVV10": 1.0, "rev-vdW-DF2": 1.0, "RPBE": 1.0, "r²SCAN+rVV10 in VASP": 1.0}, "highest_filled_and_lowest_empty_level_from_the_upper_vacuum_eV": {"r²SCAN+rVV10": [-5.62, -5.51], "HSE06+rVV10": [-5.71, -5.5]}, "energy_of_bending_the_sheet_alone_eV": 5.1}, "path": {"about": "From above to below, in r²SCAN+rVV10, without the finer mesh. Energies count from the landing from above, and the images' include the smearing's entropy.", "steps": [{"minimum_eV": 0.0, "height_A": 4.59, "nearest_neighbours_A": {"S": [3.64, 3.66], "Ga": [3.79, 3.8, 3.9]}}, {"hop": "not climbed, as it looked far lower than the highest"}, {"minimum_eV": 1.56, "height_A": 4.88, "nearest_neighbours_A": {"S": [3.39, 3.39, 3.46]}}, {"hop": "climbed", "top_eV": 5.14, "images_height_A": [4.88, 4.91, 4.28, 2.4, 0.84, -0.01, -0.05, 0.13, -0.06], "images_eV": [1.56, 1.56, 1.7, 3.35, 4.87, 5.14, 4.26, 2.76, 2.66], "images_cell_moment_muB": [1.0, 1.0, 1.0, 1.0, 1.0, 1.0, 1.0, 1.0, 1.0]}, {"minimum_eV": 2.66, "height_A": -0.06, "nearest_neighbours_A": {"S": [3.28, 3.28, 3.32, 3.39, 3.39], "Ga": [3.4, 3.67, 3.67, 3.71, 3.71, 3.72, 3.72]}}, {"hop": "climbed", "top_eV": 5.06, "images_height_A": [-0.06, -0.01, -0.32, -2.57, -4.73, -4.74, -4.9, -5.1, -5.01], "images_eV": [2.66, 3.21, 3.16, 5.06, 2.07, 1.97, 2.04, 1.49, 1.41], "images_cell_moment_muB": [1.0, 1.0, 1.0, 1.0, 1.0, 1.0, 1.0, 1.0, 1.0], "its_dips_relaxed": [{"minimum_eV": 3.06, "height_A": -0.14, "nearest_neighbours_A": {"S": [3.21, 3.23, 3.26, 3.42, 3.44], "Ga": [3.42, 3.66, 3.68, 3.69, 3.69, 3.7, 3.71]}}, {"minimum_eV": 1.85, "height_A": -4.72, "nearest_neighbours_A": {"S": [3.3, 3.3, 3.63]}}]}, {"minimum_eV": 1.41, "height_A": -5.01, "nearest_neighbours_A": {"S": [3.41, 3.44, 3.45]}}, {"hop": "not climbed, as it looked far lower than the highest"}, {"minimum_eV": 0.02, "height_A": -5.04, "nearest_neighbours_A": {"S": [3.41, 3.41, 3.44]}}, {"hop": "not climbed, as it looked far lower than the highest"}, {"minimum_eV": 0.02, "height_A": -5.08, "nearest_neighbours_A": {"S": [3.44, 3.44, 3.45]}}], "crosses_this_far_from_the_axis_A": 1.5, "higher_paths_tops_eV": [5.74]}, "structures": {"about": "Cartesian positions in Å, from r²SCAN+rVV10, of the guest and of 24 of the sheet's atoms about its way.", "cell": [[14.308, 0.0, 0.0], [-7.154, 12.391, 0.0], [0.0, 0.0, 19.0]], "empty": ["Ga -1.56 0.90 1.17", "Ga -1.74 1.00 -1.29", "S 0.00 0.00 -2.47", "Ga -3.56 4.09 1.24", "S -1.74 2.99 2.26", "S -1.79 3.10 -2.29", "Ga 0.00 -1.80 1.17", "Ga 0.00 -2.01 -1.29", "S 1.72 -3.00 2.26", "S 1.79 -3.10 -2.29", "Ga 1.56 0.90 1.17", "Ga 1.74 1.00 -1.29", "S 3.46 0.01 2.26", "S 3.58 0.00 -2.29", "Ga 0.00 4.12 1.22", "Ga 0.00 4.14 -1.22", "S 1.74 2.99 2.26", "S 1.79 3.10 -2.29", "S -3.46 0.01 2.26", "S -3.58 0.00 -2.29", "Ga -3.57 -2.06 1.22", "Ga -3.59 -2.07 -1.22", "S -1.72 -3.00 2.26", "S -1.79 -3.10 -2.29"], "landing_from_above": ["Cs -0.02 0.62 4.47", "Ga -1.71 0.74 1.08", "Ga -1.79 1.03 -1.35", "S 0.00 0.05 -2.49", "Ga -3.56 4.08 1.24", "S -1.74 2.90 2.20", "S -1.81 3.14 -2.35", "Ga 0.00 -1.43 1.16", "Ga 0.00 -1.94 -1.24", "S 1.71 -2.95 2.27", "S 1.78 -3.07 -2.25", "Ga 1.71 0.74 1.09", "Ga 1.79 1.03 -1.35", "S 3.59 -0.01 2.30", "S 3.62 -0.02 -2.34", "Ga 0.00 4.04 1.17", "Ga 0.00 4.12 -1.26", "S 1.74 2.90 2.20", "S 1.81 3.13 -2.35", "S -3.59 -0.01 2.29", "S -3.62 -0.02 -2.34", "Ga -3.58 -2.08 1.25", "Ga -3.59 -2.06 -1.20", "S -1.71 -2.94 2.27", "S -1.78 -3.07 -2.25"], "landing_from_below": ["Cs -1.92 1.11 -5.01", "Ga -1.19 0.69 1.30", "Ga -1.67 0.96 -1.08", "S 0.04 -0.03 -2.41", "Ga -3.51 4.07 1.29", "S -1.70 2.98 2.27", "S -1.77 3.06 -2.19", "Ga -0.19 -1.86 1.19", "Ga 0.00 -2.10 -1.27", "S 1.66 -2.98 2.22", "S 1.80 -3.12 -2.36", "Ga 1.51 1.10 1.20", "Ga 1.81 1.05 -1.26", "S 3.41 0.06 2.22", "S 3.60 0.00 -2.35", "Ga 0.00 4.15 1.27", "Ga 0.04 4.16 -1.17", "S 1.81 3.14 2.31", "S 1.78 3.13 -2.35", "S -3.42 -0.01 2.27", "S -3.54 0.00 -2.19", "Ga -3.59 -2.07 1.27", "Ga -3.58 -2.12 -1.18", "S -1.82 -3.13 2.30", "S -1.82 -3.11 -2.35"], "top_of_the_path": ["Cs -1.26 0.73 -0.04", "Ga -3.46 2.00 1.22", "Ga -1.79 1.03 -3.86", "S 0.31 -0.18 -2.67", "Ga -3.60 4.54 1.33", "S -1.91 3.31 2.44", "S -1.81 3.16 -2.24", "Ga 0.34 -1.83 1.11", "Ga 0.18 -2.09 -1.39", "S 1.86 -3.05 2.33", "S 1.96 -3.22 -2.33", "Ga 1.76 0.62 1.11", "Ga 1.90 0.89 -1.39", "S 3.57 -0.08 2.33", "S 3.77 -0.08 -2.33", "Ga -0.04 4.07 1.24", "Ga -0.01 4.10 -1.21", "S 1.68 2.81 2.18", "S 1.81 3.06 -2.25", "S -3.82 0.00 2.44", "S -3.64 -0.01 -2.23", "Ga -3.55 -2.00 1.24", "Ga -3.55 -2.04 -1.21", "S -1.59 -2.86 2.18", "S -1.75 -3.10 -2.25"]}, "run_times": ["relaxation with r²SCAN+rVV10 in our DFT code (4 atoms): 8 s on 8 vCPUs (AMD EPYC).", "starting structures, relaxed by the learned potential PET-MAD-S 1.6 (63 atoms): 28 s on 4 vCPUs (AMD EPYC).", "r²SCAN+rVV10 relaxations in our DFT code, with searches for lower electronic states, 31 runs (63 to 64 atoms): 27 to 412 s each on 16 vCPUs (AMD EPYC, AMD EPYC 9755, Intel Xeon).", "a search for resting places and paths, by the learned potential PET-MAD-S 1.6 (64 atoms): 2,630 s on 8 vCPUs (AMD EPYC).", "r²SCAN+rVV10 climbing elastic band in our DFT code, with a search for lower electronic states at its top, 4 runs (64 atoms): 817 to 1,451 s each on 16 vCPUs (Intel Xeon).", "single points in our DFT code, with searches for lower electronic states, by r²SCAN+rVV10, rev-vdW-DF2, RPBE, 7 runs (1 to 64 atoms): 37 to 974 s each on 16 vCPUs (AMD EPYC, AMD EPYC 9755, Intel Xeon, Intel Xeon 6975P-C).", "HSE06+rVV10 single point in our DFT code, started from r²SCAN+rVV10's, with searches for lower electronic states, 4 runs (1 to 64 atoms): 17 to 42 s each on one H100.", "single points in our DFT code, with searches for lower electronic states, by r²SCAN+rVV10 (63 atoms): 97 s on 16 vCPUs (Intel Xeon).", "HSE06+rVV10 single point in our DFT code, started from r²SCAN+rVV10's, with searches for lower electronic states (63 atoms): 15 s on one H200.", "r²SCAN+rVV10 relaxation of the solid metal in our DFT code (1 atoms): 20 s on 8 vCPUs (AMD EPYC)."]}